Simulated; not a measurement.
{"formula": "Sr6Sb2AsP", "space_group": "P2_1/c", "property": "electric field gradients and quadrupole couplings", "method": {"name": "r²SCAN+rVV10", "program": "dft", "known_error": "In our tests on 74 crystals, 83 quadrupole couplings of various elements lay typically 10% from the measured ones, and within 25% four times in five, though small ones can be far off."}, "notes": ["The gradients are for atoms at rest. Vzz is the tensor's principal value of largest size. A coupling is the size of eQVzz/h, for the isotope's tabulated quadrupole moment Q (Stone, IAEA, INDC(NDS)-0833, 2021). A site's number counts its element's sites in the structure's order.", "Spin–orbit coupling is left out, which can move the gradients at and beside Sb. In our tests it moved some heavy elements' by next to nothing, and Bi's in Bi₂Se₃ by over half.", "The remaining notes are on the crystal's structure and ground state.", "The gap in r²SCAN+rVV10 is typically 20 to 30% too narrow, by our tests."], "caution": "Some of these results are doubtful; see the notes after them.", "values": {"sites": {"Sr1": {"Vzz_1e21_V_per_m2": -9.61, "asymmetry": 0.33, "isotope": "87Sr", "quadrupole_coupling_size_MHz": 70.9, "highest_NQR_line_MHz": 11.7}, "Sr2": {"Vzz_1e21_V_per_m2": -9.63, "asymmetry": 0.31, "isotope": "87Sr", "quadrupole_coupling_size_MHz": 71.0, "highest_NQR_line_MHz": 11.7}, "Sr3": {"Vzz_1e21_V_per_m2": 8.94, "asymmetry": 0.87, "isotope": "87Sr", "quadrupole_coupling_size_MHz": 65.9, "highest_NQR_line_MHz": 10.3}, "Sb": {"Vzz_1e21_V_per_m2": -5.19, "asymmetry": 0.38, "isotope": "121Sb", "quadrupole_coupling_size_MHz": 68.2, "highest_NQR_line_MHz": 19.9}, "As": {"Vzz_1e21_V_per_m2": 4.63, "asymmetry": 0.82, "Vzz_axis": "at 55° to its shortest bond (to Sr)", "isotope": "75As", "quadrupole_coupling_size_MHz": 34.8, "highest_NQR_line_MHz": 19.2}, "P": {"Vzz_1e21_V_per_m2": 1.79, "asymmetry": 0.85}}}, "structure": {"cell": {"a": 7.85, "b": 8.362, "c": 13.678, "beta": 125}, "sites": [["Sr", "4e", 0.1308, 0.1908, 0.4391], ["Sr", "4e", 0.2513, 0.6953, 0.4381], ["Sr", "4e", 0.3758, 0.0548, 0.2524], ["Sb", "4e", 0.227, 0.074, 0.7498], ["As", "2a", 0, 0, 0], ["P", "2d", 0.5, 0, 0.5]], "relaxed_in": "r²SCAN+rVV10", "starting_structure": "a calculated one from the Alexandria database"}, "ground_state": {"method": "r²SCAN+rVV10", "program": "dft", "energy_above_hull_meV_per_atom": 10, "magnetic_order": "none"}, "notes_on_the_results": {"notes": ["By Löwdin's projections, As's p orbital along the axis of Vzz holds 1.37 electrons, and the two across it 1.40 each on average. These counts move charge from anions to cations, so they compare only between sites with like neighbours, and to about 0.03 electron. In our tests an imbalance of under 0.2 electron followed the gradient poorly.", "Where the asymmetry is near 1, Vzz's sign and axis say little."]}, "run_times": {"this_property": ["r²SCAN+rVV10 single point with electric field gradients (20 atoms, 60 k-points): 20 s on 16 vCPUs (AMD EPYC).", "r²SCAN+rVV10 single point (20 atoms, 60 k-points): 34 s on 16 vCPUs (AMD EPYC).", "Together these used 14 vCPU-minutes."]}}